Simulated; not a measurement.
{"formula": "ScAlCr2S6", "space_group": "R3", "property": "relaxed structure and formation energy", "method": {"name": "r²SCAN", "program": "dft", "known_error": "On compounds other than oxides and halides in our tests, it missed measured formation enthalpies by 0.06 eV per atom and volumes by 1.6% on average. Its competing phases and elements may have used one too. Put on one zero, their energies agreed within 0.13 meV per atom in nine of ten, but about one magnetic run in fifty ended in another state."}, "notes": ["A learned potential took the relaxation's first steps, and DFT finished it. No distortion of lower symmetry was looked for, except any that an order of spins or orbitals brings, so the crystal may be unstable against one.", "The hull is built from a list of measured and predicted phases of these elements, in the same method. Most of those were relaxed by a learned potential and then loosely by DFT, which in a few left the potential's cell as it was.", "In our tests the cohesive energies of 22 transition metals missed by 0.4 eV per atom on average, and a compound carries its elements' errors in proportion.", "A label such as Cr1 counts that element's sites, in the structure's order.", "Our list of phases has no other structure of this formula, so none was compared.", "r²SCAN can choose the wrong magnetic order, or give one to a crystal that really has none."], "caution": "Some of these results are doubtful; see the notes after them.", "structure": {"cell": {"a": 6.132, "c": 16.691}, "sites": [["Sc", "3a", 0, 0, 0], ["Al", "3a", 0, 0, 0.4987], ["Cr", "3a", 0, 0, 0.3075], ["Cr", "3a", 0, 0, 0.8091], ["S", "9b", 0.003, 0.3189, 0.8997], ["S", "9b", 0.0173, 0.7076, 0.4049]], "relaxed_in": "r²SCAN", "before_relaxation": {"source": "a calculated one from the Alexandria database", "space_group": "R3", "cell": {"a": 6.137, "c": 16.705}, "sites": [["Sc", "3a", 0, 0, 0], ["Al", "3a", 0, 0, 0.4991], ["Cr", "3a", 0, 0, 0.3081], ["Cr", "3a", 0, 0, 0.8099], ["S", "9b", 0.0048, 0.3202, 0.9002], ["S", "9b", 0.0191, 0.708, 0.4058]]}}, "values": {"formation_energy_eV_per_atom": -1.328, "energy_above_hull_meV_per_atom": 68, "cohesive_energy_eV_per_atom": 4.56, "band_gap_eV": 1.02, "gap_is_direct": false, "least_direct_gap_eV": 1.21, "density_g_per_cm3": 3.38, "volume_Å3_per_atom": 18.12, "magnetic_order": "ferromagnetic", "kind_of_order_is_decided_in_this_method": true, "net_moment_μB_per_formula_unit": 6.0, "dimensions_of_bonding": 3, "is_polar": true, "nearest_neighbours_Å": {"Al–S": 2.39, "Cr–S": 2.39, "Sc–S": 2.53}, "neighbours": {"Sc": "6 S (3 at 2.53 and 3 at 2.57 Å) [ScS₆ octahedron, angles 82 to 99°]", "Al": "6 S (3 at 2.39 and 3 at 2.42 Å) [AlS₆ octahedron, angles 83 to 100°]", "Cr1": "6 S (3 at 2.42 and 3 at 2.46 Å) [CrS₆ octahedron, angles 81 to 96°]", "Cr2": "6 S (3 at 2.39 and 3 at 2.46 Å) [CrS₆ octahedron, angles 85 to 98°]", "S1": "1 Al at 2.39 Å, 2 Cr at 2.42 and 2.46 Å and 1 Sc at 2.57 Å", "S2": "2 Cr at 2.39 and 2.46 Å, 1 Al at 2.42 Å and 1 Sc at 2.53 Å"}, "shortest_distances_of_other_pairs_Å": {"Sc–Cr": 3.19, "Al–Cr": 3.19}, "lowest_mixture_of_other_formulas": [{"formula": "AlCrS3", "space_group": "Pnma", "share_of_atoms": 0.5, "formation_energy_eV_per_atom": -1.166, "structure_is_by_analogy": true}, {"formula": "ScCr3S6", "space_group": "C2/m", "share_of_atoms": 0.333, "formation_energy_eV_per_atom": -1.339, "structure_is_from": "our own calculations"}, {"formula": "Sc2S3", "space_group": "Fddd", "share_of_atoms": 0.167, "formation_energy_eV_per_atom": -2.197, "structure_is_from": "the Materials Project"}], "energy_above_that_mixture_meV_per_atom": 68}, "notes_on_the_results": {"notes": ["Through its 6 S, Sc shares a face with 1 Cr, edges with 3 Cr, and corners with 6 Al and 3 Cr. Through its 6 S, Al shares a face with 1 Cr, edges with 3 Cr, and corners with 6 Sc and 3 Cr. Through its 6 S, Cr1 shares a face with 1 Al, edges with 3 Sc, and corners with 3 Al and 6 Cr (Cr–S–Cr 133 to 137°). Through its 6 S, Cr2 shares a face with 1 Sc, edges with 3 Al, and corners with 3 Sc and 6 Cr (Cr–S–Cr 133 to 137°).", "The formation energy is relative to hcp Sc (ferromagnetic in r²SCAN, unlike the real metal; the moments lower that metal by about 40 meV per Sc atom), fcc Al, antiferromagnetic bcc Cr and orthorhombic S₈.", "The band gap is indirect, from Γ to the zone-boundary point k = (0, 0.5, 1). Both edges of the gap belong to the majority spin. The least direct gap within one spin lies at the zone-boundary point k = (0, 0.5, 1). Here k is in the reciprocal axes of the conventional cell.", "Without a U, the gap in r²SCAN of a compound with moments on an open d shell can be several times too narrow."]}, "run_times": {"relaxation_and_ground_state": ["The learned potential PET-OMat, first guess at the structure, which DFT may not use (10 atoms): 8 s on 4 vCPUs (AMD EPYC).", "r²SCAN single point, 7 runs: from 8 s (10 atoms, 4×4×4 k-mesh, light settings) to 24 s (10 atoms, 6×6×6 k-mesh, spin-polarised) on 4 vCPUs (AMD EPYC), summing to 94 s.", "r²SCAN single point, 8 runs (spin-polarised): from 6 s (20 atoms, 32 k-points, light settings) to 69 s (40 atoms, 64 k-points) on 16 vCPUs (AMD EPYC), summing to 3.3 min.", "r²SCAN relaxation, 2 runs (spin-polarised): 12 s (10 atoms, 4×4×4 k-mesh, 6 steps) and 17 s (20 atoms, 24 k-points, 5 steps) on 16 vCPUs (AMD EPYC).", "r²SCAN single point with band energies, 2 runs (10 atoms, 256 k-points, spin-polarised): 13 s (bands at 26 k-points) and 17 s (bands at 80 k-points) on 16 vCPUs (AMD EPYC).", "Together these used 75 vCPU-minutes."]}}